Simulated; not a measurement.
{"formula": "C10H18N4O3", "space_group": "Cmcm", "property": "Bader charges", "method": {"name": "r²SCAN+rVV10, with Bader's analysis of the density", "program": "our DFT code", "known_error": "In our tests on over 100 crystals, our DFT code's and VASP's mean charges of an element differed by 0.01 e in the median, and by about 0.3 e at most, in perchlorates, where our DFT code's match a calculation with all the electrons."}, "notes": ["Sites are numbered by element in the order of the structure's list, and are given only where an element's atoms differ by 0.05 e or more.", "A Bader charge is not an oxidation state: in a salt it's usually smaller, and in an alloy it also counts how the atoms share the space.", "Our own script averages the atoms' charges, and gives any maximum of the density on a bond between two like atoms of a non-metal or metalloid to those atoms.", "The remaining notes are on the crystal's structure and ground state.", "In a crystal of molecules, the gap in r²SCAN+rVV10 was typically 35 to 45% narrower than by G₀W₀ in our tests."], "structure": {"cell": {"a": 9.68, "b": 6.409, "c": 18.107}, "sites": [["C", "8f", 0, 0.0213, 0.0383], ["C", "16h", 0.1312, 0.0411, 0.0743], ["C", "16h", 0.1528, 0.0835, 0.1544], ["H", "8f", 0, 0.3875, 0.7055], ["H", "16h", 0.0831, 0.4651, 0.5789], ["H", "16h", 0.1049, 0.2308, 0.1703], ["H", "16h", 0.1085, 0.0404, 0.6883], ["H", "16h", 0.263, 0.0933, 0.1655], ["O", "4c", 0, 0.6984, 0.25], ["O", "8f", 0, 0.4613, 0.6102], ["N", "16h", 0.2465, 0.0202, 0.0363]], "relaxed_in": "r²SCAN+rVV10", "starting_structure": "a measured one from the Crystallography Open Database"}, "values": {"mean_charges_e": {"C": 0.23, "H": 0.25, "O": -1.28, "N": -0.76}, "charges_of_unlike_sites_e": {"C1": 0.0, "C2": 0.62, "C3": -0.03, "H1": 0.63, "H2": 0.62, "H3": 0.06, "H4": 0.09, "H5": 0.05}, "mean_basin_volumes_Å3": {"C": 9.1, "H": 4.5, "O": 18.9, "N": 12.7}}, "ground_state": {"method": "r²SCAN+rVV10", "program": "our DFT code", "energy_above_hull_meV_per_atom": 180, "magnetic_order": "none"}, "notes_on_the_results": {"notes": ["The remaining notes are on the crystal's structure and ground state.", "Its volume ends 7% smaller than in the measured structure from which it began. The calculation leaves out thermal and zero-point expansion."]}, "run_times": {"this_property": ["Our DFT code, r²SCAN+rVV10 single point with Bader charges (70 atoms, 64 k-points): 22 s on 16 vCPUs (AMD EPYC)."]}}